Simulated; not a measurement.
{"series": "Core levels after adsorption of single atoms on Mo(110), with half a layer of O in threefold hollows (2×1)", "what_changes": "the element", "about": "These values are gathered from the members' own records, and the series may have further members that aren't given here. A pair of members is compared in the methods that have both. The methods disagree on it if two put it in opposite orders, each by more than any stated margin, and it's otherwise too close to tell if one is within that margin. Signs are counted likewise. A percentage is null where the mean size is within the margin. Agreement between methods doesn't show that they're right.", "quantities": [{"quantity": "shift from the substrate's own line, of a surface atom that the species has changed, in eV", "methods_and_checks": ["Plane-wave PAW DFT in VASP 6.6.1, as the difference of total energies with and without a core hole, corrected on a surface for the hole's periodic images. Each functional takes the same structure, which r²SCAN+rVV10 in our DFT code relaxed, mostly from a learned potential's proposal. Each element's binding energies are tied to one measured line, so the functionals' agreement on their size shows little, and it's their changes between members that test them. The runs have a frozen core, and on our test molecules r²SCAN's 2p shifts of Al, Si, P and S were on average 6 to 7% larger than all-electron PySCF's, by up to 0.6 eV, and some metals' were off by as large a share or more. A small shift whose initial- and final-state parts nearly cancel can be off by a larger one. A member with unlike atoms of an element gives the sort that its note names. Unless the quantity names an element, that atom can be of another element from one member to the next, as the one that binds comes first. Outside metals each face has its own zero, its vacuum level, so a change of binding energy between faces includes that of their potentials, and spectra wouldn't show it as it stands. Members can differ in their site and coverage, and their own records have the known errors."], "members": [{"member": "H", "note": "3d5/2 of surface Mo bonded to H, 2 O and 10 Mo", "r²SCAN": 0.43, "RPBE": 0.37, "PBEsol": 0.36}, {"member": "N", "note": "3d5/2 of surface Mo bonded to O and 9 Mo, and to N of the species", "r²SCAN": 0.14, "RPBE": 0.09, "PBEsol": 0.07}, {"member": "F", "note": "3d5/2 of surface Mo bonded to O and 10 Mo, and to F of the species; its sort is unchecked against measurements", "r²SCAN": 0.24, "RPBE": 0.19, "PBEsol": 0.2}, {"member": "Cl", "note": "3d5/2 of surface Mo bonded to O and 10 Mo, and to Cl of the species", "r²SCAN": 0.19, "RPBE": 0.15, "PBEsol": 0.15}], "agreement": {"margin": 0.1, "all methods": {"on_each_member's_sign": {"agree": 3, "disagree": 0, "too_close_to_tell": 1}, "on_each_pair's_order": {"agree": 3, "disagree": 0, "too_close_to_tell": 3}}, "RPBE against r²SCAN": {"on_each_member's_sign": {"agree": 3, "disagree": 0, "too_close_to_tell": 1}, "on_each_pair's_order": {"agree": 3, "disagree": 0, "too_close_to_tell": 3}, "mean_difference": -0.05, "mean_absolute_difference_as_percent_of_the_mean_size": 20.0, "mean_absolute_difference_in_changes_between_members_as_percent_of_their_mean_size": 6.5}, "PBEsol against r²SCAN": {"on_each_member's_sign": {"agree": 3, "disagree": 0, "too_close_to_tell": 1}, "on_each_pair's_order": {"agree": 3, "disagree": 0, "too_close_to_tell": 3}, "mean_difference": -0.055, "mean_absolute_difference_as_percent_of_the_mean_size": 22.0, "mean_absolute_difference_in_changes_between_members_as_percent_of_their_mean_size": 13.0}}}]}